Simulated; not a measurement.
{"formula": "Mg2RuIn", "space_group": "Imm2", "property": "Mössbauer parameters", "of": {"nucleus": "99Ru"}, "method": {"name": "r²SCAN", "program": "dft", "known_error": "In our tests its isomer shifts missed 11 measured ones by 0.06 mm/s on average, of a range of 1.9."}, "notes": ["The parameters are for atoms at rest. Velocities are for the γ ray of 89.4 keV. The coupling is eQVzz, for the excited level's tabulated quadrupole moment Q of +231 mb (Stone, IAEA, INDC(NDS)-0833, 2021).", "The isomer shift is against Ru metal, from the density at the nucleus by a straight line that is fitted to the measured shifts of 11 sites. Four of those are complex ions, which we calculated in salts of our own choice. We haven't compared this nucleus's calculated couplings with measured ones.", "Spin–orbit coupling is left out, which can move the gradients at and beside In. In our tests it moved some heavy elements' by next to nothing, and Bi's in Bi₂Se₃ by over half."], "values": {"sites": {"Ru": {"isomer_shift_mm_per_s": -0.65, "quadrupole_coupling_mm_per_s": 0.36, "Vzz_1e21_V_per_m2": 4.65, "asymmetry": 0.12, "Vzz_axis": "along a"}}}, "structure": {"cell": {"a": 3.535, "b": 4.422, "c": 8.966}, "sites": [["Mg", "2a", 0, 0, 0], ["Mg", "2b", 0, 0.5, 0.2343], ["Ru", "2a", 0, 0, 0.5009], ["In", "2b", 0, 0.5, 0.7616]], "relaxed_in": "r²SCAN", "starting_structure": "a calculated one from the Alexandria database"}, "ground_state": {"method": "r²SCAN", "program": "dft", "energy_above_hull_meV_per_atom": 37, "magnetic_order": "none"}, "notes_on_the_results": {"notes": ["By Löwdin's projections, Ru's d orbitals hold 7.93 electrons, and dxy + dx²−y² − (dxz + dyz)/2 − dz² is +0.17, with z along the axis of Vzz. These counts move charge from anions to cations, so they compare only between sites with like neighbours, and to about 0.03 electron. A positive imbalance makes Vzz more positive, but uneven p orbitals, which aren't counted, often outweigh it."]}, "run_times": {"this_property": ["r²SCAN single point with electric field gradients, 2 runs (4 atoms): 15 s (6,000 k-points) and 33 s (15,000 k-points) on 16 vCPUs (AMD EPYC).", "r²SCAN single point (4 atoms, 3,072 k-points): 40 s on 4 vCPUs (AMD EPYC).", "Together these used 15 vCPU-minutes."]}}